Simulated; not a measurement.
{"formula": "Y5ScZn6", "space_group": "Cmmm", "property": "optical response and colour of a metal", "method": {"name": "r²SCAN", "program": "dft", "known_error": "In our tests on 21 metals, its reflectance near 633 nm missed the measured one by 4 percentage points in the median, but by 19 to 28 in copper, TiN and AuAl₂, and in an earlier test by 38 in VN."}, "notes": ["The spectrum is that of independent particles, without local fields or spin–orbit coupling. The free electrons' damping isn't calculated, but taken as 0.1 eV. The transitions between bands are smeared by 0.1 eV, and their lifetimes, which would smooth peaks and dips, are left out.", "A reflectance is a flat surface's at normal incidence, and the colour is that of its mirror reflection in daylight. They and ε are means over polarisations. The film is free-standing and has that mean ε, and the sunlight is AM1.5G. The sphere is far smaller than the wavelength, and a value for a range is a mean over photon energy. The dip is the lowest clear local minimum from 390 to 750 nm, and its place is only rough.", "The lowest plasmon is taken as the first energy at which ε₁ rises through zero with an ε₂ under 2, or under 5 if that zero is sharp. The strongest peak of energy loss can lie far higher. Over 8 eV ε₁ often grazes zero, so the plasmon can be many eV wide, and another zero could have counted. Its energy hasn't been tested against measurement."], "structure": {"cell": {"a": 4.979, "b": 14.988, "c": 7.054}, "sites": [["Y", "2a", 0, 0, 0], ["Y", "4i", 0, 0.3302, 0], ["Y", "4j", 0, 0.3353, 0.5], ["Sc", "2d", 0, 0, 0.5], ["Zn", "4l", 0, 0.5, 0.2593], ["Zn", "8n", 0, 0.1611, 0.2598]], "relaxed_in": "r²SCAN", "starting_structure": "a calculated one from the Alexandria database"}, "values": {"unscreened_plasma_energy_of_free_electrons_eV": 3.78, "least_unscreened_plasma_energy_over_polarisations_eV": 3.44, "polarisation_of_plasmon_and_onset": "along b", "lowest_plasmon_eV": 12.82, "interband_onset_eV": null, "reflectance_percent": {"450 nm": 48, "550 nm": 48, "633 nm": 49, "650 nm": 49}, "permittivity_at_633_nm": {"ε1": 2.4, "ε2": 17}, "dip_in_reflectance": {"wavelength_nm": 400, "reflectance_percent": 46}, "interband_ε2": {"0.5 eV": 16, "0.75 eV": 8.4, "1 eV": 11, "1.25 eV": 18, "1.5 eV": 20, "2 eV": 17, "3 eV": 13, "5 eV": 5.0}, "colour_CIELAB": {"L*": 75, "a*": 0, "b*": 1, "C*": 1}, "sunlight_absorbed_by_an_opaque_piece_percent": 48, "daylight_through_a_10_nm_film_percent": 27, "width_of_hyperbolic_range_eV": 0.0, "absorption_of_a_small_sphere_in_water_um2_per_um3": {"400 to 700 nm": 16, "700 to 1350 nm": 6.6}, "mean_interband_ε2_from_800_to_2500_nm": 14}, "ground_state": {"method": "r²SCAN", "program": "dft", "energy_above_hull_meV_per_atom": 8, "magnetic_order": "none"}, "notes_on_the_results": {"notes": ["The free electrons' plasma energy is 3.78 eV (3.9 along a, 4.0 along b and 3.4 along c). The plasmon is given for light polarised along b, where the crystal conducts best. That polarisation's ε₁ first rises through zero at 0.94 eV, but with an ε₂ of 11 that is too damped to count as a plasmon. The lowest zero that is sharp, or has little loss, is the plasmon at 12.82 eV.", "Up to 8 eV, the mean ε₂ of the transitions between bands has a local peak of 20 at 1.5 eV. For light polarised along b, the ε₂ of the transitions between bands is already over 1 at 0.3 eV, the lowest energy that is looked at, so no onset is given. A clear window, in which it stays under 1 just above the plasmon, is looked for only where the plasmon lies under 5 eV.", "Between 0.5 and 5 eV, a small sphere of it in water absorbs with its most prominent peak at 0.89 eV, where its cross-section for each volume is 8.3 μm² per μm³ and ε is −2.9 + 10i for the polarisation that absorbs most. By 5 eV that cross-section has risen further, to 100. The sphere's plasmon needs ε₁ near −3.5 and a small ε₂.", "From 2.63 eV to 3.02 eV, ε₁ is negative for one polarisation and positive for another, and that is the widest of several such stretches. But to count as hyperbolic it has to be larger in size than ε₂ in both, and no such range is 0.05 eV wide. Within that stretch it comes nearest at 2.71 eV, where ε is 0.50 + 14i along a, 0.16 + 15i along b and −0.56 + 15i along c."]}, "run_times": {"this_property": ["r²SCAN single point with independent-particle optics (12 atoms, 216 k-points, 108-point k-mesh for the optics, 176 bands, k·p interpolation between the k-points): 2.2 min on 4 vCPUs (AMD EPYC)."]}}